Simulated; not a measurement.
{"material": "CuS2", "structure_type": "space group Pnnm", "space_group": "Pnnm (58)", "method": "Plane-wave PAW DFT, on a perfect, fully ordered crystal. r²SCAN, PBEsol and RPBE each relaxed it at 0 K within its space group, and searched its primitive cell for a lower electronic or magnetic state. Each keeps its own lattice. The main method is r²SCAN, whose lattice and moments any further method takes, with no such search. Spin–orbit coupling is left out unless it's named. The linearised Boltzmann equation was solved with harmonic phonons and their couplings from density-functional perturbation theory. It leaves out thermal expansion, anharmonicity, defects, and scattering by other electrons or by spins. A mean resistivity is that of the mean conductivity. A mean free path is the Fermi surface's ρλ over the resistivity, unless it's weighted by the current.", "lab_check": "This method missed its lab check. At room temperature the main method differed from the measured phonon-limited resistivities of 10 compounds by a factor of 1.6 on average (7 too low). Studies of one compound can differ by 70%. It differed from 16 less certain values, most of which include defects' resistance, by a factor of 1.9 on average (15 too low).", "conventional_cell_by_method": {"r²SCAN": {"a_A": 4.705, "b_A": 5.8125, "c_A": 3.5901}, "PBEsol": {"a_A": 4.6493, "b_A": 5.7371, "c_A": 3.5483}, "RPBE": {"a_A": 4.7597, "b_A": 5.9589, "c_A": 3.691}}, "primitive_cell_in_r²SCAN": {"vectors_A": [[4.705, 0.0, 0.0], [0.0, 5.8125, 0.0], [0.0, 0.0, 3.5901]], "fractional_sites": [["Cu", 0.0, 0.0, 0.0], ["Cu", 0.5, 0.5, 0.5], ["S", 0.1722, 0.3953, 0.0], ["S", 0.8278, 0.6047, 0.0], ["S", 0.3278, 0.8953, 0.5], ["S", 0.6722, 0.1047, 0.5]]}, "by_method": {"r²SCAN": {"resistivity_uohm_cm": {"295 K": {"along a": 17.1, "along b": 25.8, "along c": 24.4, "mean": 21.7}, "373 K": {"along a": 22.1, "along b": 33.4, "along c": 31.4, "mean": 28.0}, "673 K": {"along a": 40.5, "along b": 61.5, "along c": 57.6, "mean": 51.5}}, "at_295_K": {"mean_free_path_nm": {"along a": 5.6, "along b": 5.82, "along c": 5.49}, "current_weighted_mean_free_path_nm": {"along a": 5.92, "along b": 6.06, "along c": 5.92}}, "on_the_0_K_Fermi_surface": {"electron_phonon_coupling": 0.431, "transport_coupling": {"along a": 0.503, "along b": 0.454, "along c": 0.506}, "log_mean_phonon_meV": 17.3, "squared_plasma_energy_eV2": {"along a": 32.0, "along b": 19.4, "along c": 23.0}}}, "PBEsol": {"resistivity_uohm_cm": {"295 K": {"along a": 15.3, "along b": 23.1, "along c": 21.4, "mean": 19.3}, "373 K": {"along a": 19.8, "along b": 30.0, "along c": 27.6, "mean": 25.0}, "673 K": {"along a": 36.7, "along b": 55.8, "along c": 51.1, "mean": 46.3}}, "at_295_K": {"mean_free_path_nm": {"along a": 6.14, "along b": 6.31, "along c": 6.02}, "current_weighted_mean_free_path_nm": {"along a": 6.53, "along b": 6.58, "along c": 6.56}}, "on_the_0_K_Fermi_surface": {"electron_phonon_coupling": 0.411, "transport_coupling": {"along a": 0.466, "along b": 0.424, "along c": 0.47}, "log_mean_phonon_meV": 18.1, "squared_plasma_energy_eV2": {"along a": 32.8, "along b": 20.1, "along c": 24.2}}}, "RPBE": {"resistivity_uohm_cm": {"295 K": {"along a": 23.1, "along b": 35.2, "along c": 32.1, "mean": 29.2}, "373 K": {"along a": 29.5, "along b": 45.2, "along c": 41.1, "mean": 37.3}, "673 K": {"along a": 52.9, "along b": 82.2, "along c": 73.9, "mean": 67.2}}, "at_295_K": {"mean_free_path_nm": {"along a": 4.34, "along b": 4.46, "along c": 4.36}, "current_weighted_mean_free_path_nm": {"along a": 4.59, "along b": 4.68, "along c": 4.72}}, "on_the_0_K_Fermi_surface": {"electron_phonon_coupling": 0.493, "transport_coupling": {"along a": 0.587, "along b": 0.535, "along c": 0.577}, "log_mean_phonon_meV": 14.0, "squared_plasma_energy_eV2": {"along a": 28.2, "along b": 17.0, "along c": 20.1}}}}, "mean_resistivity_at_295_K": {"range_across_methods_as_percent_of_their_mean": 42.0, "over_copper's_in_the_same_functional": {"r²SCAN": 13.1, "PBEsol": 11.9, "RPBE": 15.6}}, "convergence_in_r²SCAN_at_295_K": {"meshes": {"electrons": [12, 12, 16], "phonons": [3, 3, 4], "scattering": [12, 12, 16]}, "compared_with": "only a scattering mesh of half the divisions", "largest_change_of_the_resistivity_along_an_axis_percent": -0.5}, "run_times": ["r²SCAN relaxation of the crystal, with a search for lower electronic states, in the DFT code (6 atoms): 57 s on 32 vCPUs (AMD EPYC).", "PBEsol relaxation of the crystal, with a search for lower electronic states, in the DFT code (6 atoms): 46 s on 32 vCPUs (Intel Xeon).", "RPBE relaxation of the crystal, with a search for lower electronic states, in the DFT code (6 atoms): 40 s on 32 vCPUs (AMD EPYC).", "r²SCAN phonons and phonon-limited resistivity, in the DFT code, 2 runs (6 atoms): 66 to 91 s each on one H100.", "PBEsol phonons and phonon-limited resistivity, in the DFT code, 2 runs (6 atoms): 46 to 55 s each on one H100.", "RPBE phonons and phonon-limited resistivity, in the DFT code, 2 runs (6 atoms): 51 to 53 s each on one H100."]}